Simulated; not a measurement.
{"formula": "Zr6FeCo", "space_group": "Amm2", "property": "Bader charges", "method": {"name": "r²SCAN, with Bader's analysis of the density", "program": "our DFT code", "known_error": "In our tests on over 100 crystals, our DFT code's and VASP's mean charges of an element differed by 0.01 e in the median, and by about 0.3 e at most, in perchlorates, where our DFT code's match a calculation with all the electrons."}, "notes": ["Sites are numbered by element in the order of the structure's list, and are given only where an element's atoms differ by 0.05 e or more.", "A Bader charge is not an oxidation state: in a salt it's usually smaller, and in an alloy it also counts how the atoms share the space.", "Our own script averages the atoms' charges, and gives any maximum of the density on a bond between two like atoms of a non-metal or metalloid to those atoms.", "Electrons between the atoms, as in an electride, count as an atom's unless the density has a maximum there.", "The remaining notes are on the crystal's structure and ground state.", "r²SCAN puts the magnetic metals Cr, Fe and Co too low in energy beside many of their compounds, so one that has been made can seem unstable, most of all where that element is among its competing phases.", "r²SCAN can give a metal moments that are too large, or that the real one lacks, and can choose the wrong order."], "values": {"mean_charges_e": {"Zr": 0.64, "Fe": -1.86, "Co": -1.96}, "charges_of_unlike_sites_e": {"Zr1": 0.67, "Zr2": 0.72, "Zr3": 0.6, "Zr4": 0.62}, "mean_basin_volumes_Å3": {"Zr": 19.6, "Fe": 21.3, "Co": 21.2}}, "structure": {"cell": {"a": 9.039, "b": 3.253, "c": 10.896}, "sites": [["Zr", "2a", 0, 0, 0], ["Zr", "2b", 0.5, 0, 0.156], ["Zr", "4c", 0.1939, 0, 0.7118], ["Zr", "4c", 0.3065, 0, 0.4412], ["Fe", "2a", 0, 0, 0.3081], ["Co", "2b", 0.5, 0, 0.8473]], "relaxed_in": "r²SCAN", "starting_structure": "a calculated one from the Open Quantum Materials Database"}, "ground_state": {"method": "r²SCAN", "program": "our DFT code", "energy_above_hull_meV_per_atom": 52, "magnetic_order": "antiferromagnetic"}, "run_times": {"this_property": ["Our DFT code, r²SCAN single point with Bader charges (16 atoms, 320 k-points, spin-polarised): 2.0 min on 16 vCPUs (AMD EPYC)."]}}